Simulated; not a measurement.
{"formula": "K2Te", "space_group": "Fm-3m", "property": "effective masses", "method": {"name": "r²SCAN+rVV10 without spin–orbit coupling or phonons, as the bare bands' conductivity masses, averaged over each edge's carriers at 300 K", "program": "The DFT code and BoltzTraP2 26.3.1", "known_error": "We have no test on bands as narrow as its holes', whose masses depend strongly on the functional, and whose real carriers often hop as small polarons, while in our tests the electrons' masses of 12 semiconductors were 8% off HSE06's."}, "notes": ["The distance to the next band is the least at one k-point, among the states within 0.1 eV of the edge.", "Spin–orbit coupling on its heavy atoms can change the masses markedly.", "Spin–orbit coupling splits a degenerate valence top, and in our tests on nine cubic crystals made the holes' density-of-states mass 1.8 times lighter.", "The remaining notes are on the crystal's structure and ground state.", "The gap in r²SCAN+rVV10 is typically 20 to 30% too narrow, by our tests.", "With spin–orbit coupling a gap in r²SCAN+rVV10 is usually too narrow, so it needn't be nearer the real one than the gap without."], "structure": {"cell": {"a": 8.12}, "sites": [["K", "8c", 0.25, 0.25, 0.25], ["Te", "4a", 0, 0, 0]], "relaxed_in": "r²SCAN+rVV10", "starting_structure": "a measured one from the Crystallography Open Database"}, "values": {"electron_mass_mₑ": 0.32, "electron_density_of_states_mass_mₑ": 0.31, "effective_density_of_conduction_states_at_300_K_per_cm3": 4.4e+18, "conduction_bottom_at": "Γ", "distance_to_the_next_conduction_band_eV": 2.75, "hole_mass_mₑ": 16, "hole_density_of_states_mass_mₑ": 47, "effective_density_of_valence_states_at_300_K_per_cm3": 8.1e+21, "valence_top_at": "L", "distance_to_the_next_valence_band_eV": 0.0}, "ground_state": {"method": "r²SCAN+rVV10", "program": "dft", "energy_above_hull_meV_per_atom": 0, "magnetic_order": "none"}, "notes_on_the_results": {"notes": ["Two bands meet at the valence top."]}, "run_times": {"this_property": ["r²SCAN+rVV10 single point with band energies, 7 runs (3 atoms, 4×4×4 k-mesh): from 3 s (bands at 1 k-point) to 13 s (bands at 320 k-points) on 4 vCPUs (AMD EPYC), summing to 53 s.", "BoltzTraP2, band interpolation and Boltzmann transport (3 atoms, 4 bands, 305 irreducible k-points): 10 s on 4 vCPUs (Intel Xeon).", "Together these used 4.2 vCPU-minutes."]}}